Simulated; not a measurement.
{"formula": "BaAl(BO3)F2", "space_group": "P6_3/m", "property": "orbital make-up of the electronic states", "method": {"name": "r²SCAN, with Löwdin's projections of the states", "program": "our DFT code", "known_error": "In our tests on 61 crystals, our DFT code and VASP agreed within 0.05 eV on a centre and 1 point on a share nine times in ten, but another choice of orbitals often changes a share by 10 to 60% of itself, and typically moves a centre by 0.1 eV, or by 0.3 for an early metal's d and 0.7 for a metal's p."}, "notes": ["Our DFT code projects the states on free atoms' orbitals, made orthogonal by Löwdin's method, and our own script averages over energy, so counts and shares are approximate.", "A shell's centre is the mean energy of the middle 80% of its filled states, over all its element's atoms, and its marks are the means around their 10% and 90% points. Its count includes its share of the bonds, so a formally empty shell has one too.", "What a shell has below the lowest energy that is counted, as in the 2s bands of N, O and F, is left out, so its count can be short.", "Energies are from the valence-band top, and states are counted down to −12 eV, or −17 for Ba 5p. A shell may have gaps between its marks, so its centre is a mean and needn't be a level. Weight in a distant band can pull a mark far out, and the centre too.", "The shares of the highest filled and the lowest empty state are means over any states that are degenerate with them. Those within 0.3 eV can differ, since a flatter band nearby can outweigh that state.", "The empty d shell of Ba is projected on for the shares, and not for the counts.", "The d shell of Ba is wide enough to take in part of the neighbours' states, so its weight in the filled states can be too high.", "These states are calculated without spin–orbit coupling, which would split Ba 5p.", "The remaining notes are on the crystal's structure and ground state.", "The gap in r²SCAN is typically 20 to 30% too narrow, by our tests."], "caution": "Some of these results are doubtful; see the notes after them.", "structure": {"cell": {"a": 4.887, "c": 9.372}, "sites": [["Ba", "2b", 0, 0, 0], ["Al", "2c", "1/3", "2/3", 0.25], ["B", "2d", "2/3", "1/3", 0.25], ["O", "6h", 0.3829, 0.0555, 0.25], ["F", "4f", "1/3", "2/3", 0.0538]], "relaxed_in": "r²SCAN", "starting_structure": "a calculated one from the Materials Project"}, "values": {"filled_shells": {"Ba 5p": {"electrons_per_atom": 5.9, "centre_eV": -9.64, "lower_mark_eV": -9.7, "upper_mark_eV": -8.6}, "Al 3p": {"electrons_per_atom": 0.6, "centre_eV": -3.99, "lower_mark_eV": -7.0, "upper_mark_eV": -1.3}, "B 2p": {"electrons_per_atom": 1.1, "centre_eV": -3.75, "lower_mark_eV": -5.3, "upper_mark_eV": -1.8}, "O 2p": {"electrons_per_atom": 5.1, "centre_eV": -2.09, "lower_mark_eV": -5.5, "upper_mark_eV": -0.2}, "F 2p": {"electrons_per_atom": 5.7, "centre_eV": -2.72, "lower_mark_eV": -4.2, "upper_mark_eV": -1.4}}, "shares_within_0.3_eV_of_the_valence_band_top_percent": {"O 2p": 88, "F 2p": 8, "Ba 5d": 1, "Al 3p": 1, "the rest": 3}, "shares_within_0.3_eV_of_the_conduction_band_bottom_percent": {"Ba 5d": 2, "O 2p": 2, "Al 3p": 1, "F 2p": 1, "the rest": 95}, "shares_of_the_highest_filled_state_percent": {"O 2p": 92, "F 2p": 4, "Al 3p": 1, "Ba 5d": 1, "the rest": 3}, "shares_of_the_lowest_empty_state_percent": {"Ba 5d": 1, "O 2p": 1, "the rest": 98}}, "ground_state": {"method": "r²SCAN", "program": "our DFT code", "energy_above_hull_meV_per_atom": 0, "magnetic_order": "none"}, "notes_on_the_results": {"notes": ["The highest energy at which Ba 5p holds most of the states is −9.47 eV, and the next band begins 3.00 eV above that.", "The rest of the states lies in shells that aren't named, such as most elements' outer s, or in no orbital, as between the atoms. At the conduction-band bottom it is so large that the named shells are a poor description. Most metals' empty p shells aren't projected on, so their neighbours' counts and shares take in part of that weight."]}, "run_times": {"this_property": ["Our DFT code, r²SCAN single point with density of states, 2 runs (16 atoms, 108 k-points, 1,014-point k-mesh for the density of states): 10 to 12 s each on 16 vCPUs (AMD EPYC).", "Of these, the runs added for the analysis of the shells (methods run: r²SCAN) used 2.7 vCPU-minutes.", "Of these, the runs added for the analysis of the band edges (methods run: r²SCAN) used 3.2 vCPU-minutes.", "A calculation may also rest on runs that weren't added for it."]}}